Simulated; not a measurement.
{"material": "amorphous P₂Zr₂O₉ on GaN", "family": "amorphous insulators on GaN and silicon carbide", "design": {"channel": "GaN", "host": "Zr", "guest": "P", "share": 0.5, "nitrogen": 0}, "what": "band alignment of amorphous P₂Zr₂O₉ on GaN(0001)", "method": "The line-up is the mean of 10 stacks in r²SCAN, and the insulator's edges are the median of 6 vibrating cells in dielectric-dependent PBE0. All were quenched with the learned potential PET-MAD. The channel's edges are HSE06's, with spin–orbit coupling. The code is our DFT code, but for the channel's lattice and spin–orbit shift and the permittivity, which are VASP's. The interfaces are abrupt, with no interlayer. A stack has a gap if r²SCAN gives it over 0.3 eV at its one k-point. The others are averaged in, and the barriers are unsound if they are the majority. The optical permittivity is from r²SCAN in VASP.", "check_against_measurements": {"summary": "Barriers for holes were compared with 18 photoemission values from three groups, mostly of simple oxides on GaN. A change of insulator within one group's values was 0.63 eV off, against 1.03 eV for predicting no change, but among the metal oxides alone it was hardly better than predicting no change. Barriers for electrons failed the same check (1.6 eV off, no better than no change), and oxynitrides, the interface's own dipole and the other properties are unchecked.", "properties": {"barrier for holes": {"bar": "missed, with an error in a change of 0.63 eV, where 0.5 was allowed and predicting no change gives 1.03", "least_change_taken_as_resolved": "0.65 eV"}}, "failed": {"barrier for electrons": "an error in a change of 1.63 eV, against a bar of 0.50 and 1.60 for predicting no change"}}, "known_limit": "Against 12 measured cases on GaN and SiC, ten of this method's conduction edges were within about 0.8 eV, as often high as low. MgO's was about 3 eV too low, and that of an oxide of Al and Ti 1.5 eV too high. So a change in the barrier for electrons between insulators was no better than predicting none.", "caveats": ["By our own rule, a cell is partly crystallised if its cations' strongest Bragg peak is over half a perfect crystal's. Glassy ones have 0.15 to 0.4 of it, and some lie between.", "The hybrid's gaps of these glasses can miss those of real films by about 2 eV either way. Silica's is 9.9 eV against a measured 8.9 (Afanas'ev and Stesmans, 2000), and MgO's barriers on GaN are 2.3 eV for holes and 0.1 for electrons, against a measured 1.2 and 2.8 (Supardan and colleagues, 2019)."], "against_photoemission": "This very pair wasn't compared. In the check's ZrO₂ on GaN, the insulator's conduction edge over the channel's valence edge is 0.32 eV below one group's measured value, and the barrier for holes is 0.75 eV above one group's measured value. This design may miss by another amount.", "percent_of_stacks_with_a_gap": 100.0, "channel_gap_ev": 3.154, "values": {"electron_barrier_ev": 2.866, "hole_barrier_ev": 1.594, "insulator_gap_ev": 7.614, "density_g_cm3": 3.295, "optical_permittivity": 2.894}, "standard_errors_of_sampling": {"electron_barrier_ev": 0.133, "hole_barrier_ev": 0.124, "insulator_gap_ev": 0.16, "density_g_cm3": 0.078, "optical_permittivity": 0.071}, "partly_crystallised_but_counted_with_the_rest": {"stacks": "0 of 10", "cells_of_the_glass": "0 of 6"}, "definitions": "The barrier for holes is the channel's valence edge less the insulator's, and that for electrons is the insulator's conduction edge less the channel's. By our own rule, the glass's valence edge passes over one filled level for every 20 anions, which in oxides usually puts it 0.2 to 0.7 eV under the highest, and with nitrogen can put it further. Its conduction edge passes over up to as many empty levels that are spread over fewer than ten atoms.", "run_times": ["r²SCAN and HSE06 on the channel's crystal in our DFT code (4 atoms): 11 s on 16 vCPUs (Intel Xeon).", "melt, quench and vibrations of the glass with PET-MAD, 6 runs (104 atoms): 822 to 900 s each on 4 vCPUs (Intel Xeon).", "r²SCAN relaxation of the glass in our DFT code, 6 runs (104 atoms): 122 to 902 s each on 16 vCPUs (AMD EPYC, Intel Xeon).", "levels of the glass in our DFT code, once with HSE06 and twice with dielectric-dependent PBE0, 6 runs (104 atoms): 188 to 591 s each on 16 vCPUs (AMD EPYC, Intel Xeon).", "melt and quench of the insulator on the channel with PET-MAD, 10 runs (281 atoms): 663 to 1,721 s each on 16 vCPUs (AMD EPYC, Intel Xeon).", "r²SCAN relaxation of the stack in our DFT code, 10 runs (371 atoms): 342 to 824 s each on 16 vCPUs (AMD EPYC, Intel Xeon)."]}